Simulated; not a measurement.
{"formula": "LaPtZn2Al", "space_group": "Imm2", "property": "relaxed structure and formation energy", "method": {"name": "r²SCAN", "program": "dft", "known_error": "On alloys and other crystals with few anions or none in our tests, it missed measured formation enthalpies by 0.05 eV per atom and volumes by 1.5% on average. Its competing phases and elements may have used any of our builds. Put on one zero, their energies agreed within 0.13 meV per atom in nine of ten, but about one magnetic run in fifty ended in another state."}, "notes": ["A learned potential took the relaxation's first steps, and DFT finished it. No distortion of lower symmetry was looked for, except any that an order of spins or orbitals brings, so the crystal may be unstable against one.", "The values with spin–orbit coupling rest on a further run, with no atom moved. All the others leave it out.", "The hull is built from a list of measured and predicted phases of these elements, in the same method. Most of those were relaxed by a learned potential and then loosely by DFT, which in a few left the potential's cell as it was.", "In our tests the cohesive energies of 22 transition metals missed by 0.4 eV per atom on average, and a compound carries its elements' errors in proportion.", "The states at the Fermi level are averaged over about 0.1 eV.", "A label such as Zn1 counts that element's sites, in the structure's order.", "The formation energy is relative to double hcp La, fcc Pt, hcp Zn and fcc Al.", "Our list of phases has no other structure of this formula, so none was compared."], "structure": {"cell": {"a": 4.104, "b": 4.312, "c": 11.087}, "sites": [["La", "2a", 0, 0, 0], ["Pt", "2a", 0, 0, 0.3819], ["Zn", "2a", 0, 0, 0.6129], ["Zn", "2b", 0, 0.5, 0.2494], ["Al", "2b", 0, 0.5, 0.7516]], "relaxed_in": "r²SCAN", "before_relaxation": {"source": "a calculated one from the Alexandria database", "space_group": "Imm2", "cell": {"a": 4.08, "b": 4.349, "c": 11.266}, "sites": [["La", "2a", 0, 0, 0], ["Pt", "2a", 0, 0, 0.385], ["Zn", "2a", 0, 0, 0.6138], ["Zn", "2b", 0, 0.5, 0.2532], ["Al", "2b", 0, 0.5, 0.7521]]}}, "values": {"formation_energy_eV_per_atom": -0.732, "energy_above_hull_meV_per_atom": 58, "cohesive_energy_eV_per_atom": 3.96, "band_gap_eV": 0.0, "states_at_fermi_level_per_eV_per_atom": 0.59, "unenhanced_sommerfeld_coefficient_mJ_per_K2_per_mol_of_atoms": 1.38, "density_g_per_cm3": 8.32, "volume_Å3_per_atom": 19.62, "magnetic_order": "none", "formation_energy_with_spin_orbit_eV_per_atom": -0.725, "band_gap_with_spin_orbit_eV": 0.0, "states_at_fermi_level_with_spin_orbit_per_eV_per_atom": 0.59, "dimensions_of_bonding": 3, "is_polar": true, "nearest_neighbours_Å": {"Pt–Al": 2.51, "Zn–Zn": 2.55, "La–Zn": 3.23}, "neighbours": {"La": "8 Zn (4 at 3.23, 2 at 3.45 and 2 at 3.51 Å), 4 Pt at 3.25 Å and 4 Al (2 at 3.46 and 2 at 3.50 Å)", "Pt": "2 Al at 2.51 Å, 3 Zn (1 at 2.56 and 2 at 2.61 Å) and 4 La at 3.25 Å", "Zn1": "2 Zn at 2.55 Å, 1 Pt at 2.56 Å, 2 Al at 2.65 Å and 4 La at 3.23 Å", "Zn2": "2 Zn at 2.55 Å, 2 Pt at 2.61 Å, 4 Al at 2.98 Å and 4 La (2 at 3.45 and 2 at 3.51 Å) [distorted cuboctahedron]", "Al": "2 Pt at 2.51 Å, 6 Zn (2 at 2.65 and 4 at 2.98 Å) and 4 La (2 at 3.46 and 2 at 3.50 Å) [distorted cuboctahedron]"}, "lowest_mixture_of_other_formulas": [{"formula": "La3Pt4Al4", "space_group": "Immm", "share_of_atoms": 0.5, "formation_energy_eV_per_atom": -1.185, "structure_is_from": "Alexandria"}, {"formula": "La3Zn22", "space_group": "I4_1/amd", "share_of_atoms": 0.455, "formation_energy_eV_per_atom": -0.314, "structure_is_from": "the Materials Project"}, {"formula": "LaPt2Al2", "space_group": "I4/mmm", "share_of_atoms": 0.045, "formation_energy_eV_per_atom": -1.206, "structure_is_from": "Alexandria"}], "energy_above_that_mixture_meV_per_atom": 58}, "notes_on_the_results": {"notes": ["No lower state came from starting with parallel or opposed spins."]}, "run_times": {"relaxation_and_ground_state": ["The learned potential PET-MAD, first guess at the structure, which DFT may not use (5 atoms): 11 s on 4 vCPUs (AMD EPYC).", "r²SCAN single point, 10 runs: from 7 s (5 atoms, 432 k-points, light settings) to 24 s (10 atoms, 160 k-points, spin-polarised, light settings) on 4 vCPUs (AMD EPYC), summing to 2.0 min.", "r²SCAN single point, 3 runs (10 atoms, spin-polarised, light settings): from 10 s (216 k-points) to 17 s (240 k-points) on 16 vCPUs (AMD EPYC), summing to 43 s.", "r²SCAN relaxation (5 atoms, 432 k-points, 6 steps): 16 s on 4 vCPUs (AMD EPYC).", "r²SCAN relaxation (5 atoms, 864 k-points, 4 steps): 11 s on 16 vCPUs (AMD EPYC).", "r²SCAN single point with band energies (5 atoms, 480 k-points, bands at 331 k-points): 19 s on 4 vCPUs (AMD EPYC).", "r²SCAN single point with density of states (5 atoms, 243 k-points, 1,944-point k-mesh for the density of states): 19 s on 4 vCPUs (AMD EPYC).", "r²SCAN+SOC single point with density of states (5 atoms, 243 k-points, 1,944-point k-mesh for the density of states): 24 s on 16 vCPUs (AMD EPYC).", "Together these used 33 vCPU-minutes."]}}